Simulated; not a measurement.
{"formula": "Mn3NiPd4", "space_group": "Fmmm", "property": "magnetic ground state among collinear orders", "method": {"name": "r²SCAN", "program": "dft", "known_error": "On metals of V to Ni other than oxides and halides in our tests, it told rightly whether a magnet has a net moment or is an antiferromagnet in 82 of 96, made strong magnets' net moments 14% too large on average, and gave moments to 13 of 22 that have no magnetic order. Its competing phases and elements may have used any of our builds. Put on one zero, their energies agreed within 0.13 meV per atom in nine of ten, but about one magnetic run in fifty ended in another state."}, "notes": ["The moments are spins alone, and a site's is that within a sphere whose radius is about 0.4 of its atom's shortest bond.", "A label such as Mn1 counts that element's sites, in the structure's order.", "Plain r²SCAN's moments in the antiferromagnetic metals that we tested were about right where the measured ones are large, but 1 to 2 μB too high where those are about 2 μB or less. Plain r²SCAN also gives moments, small or large, to many metals that have no magnetic order.", "r²SCAN's large moments on Mn made several metals' volumes over 5% too large in our tests."], "caution": "Some of these results are doubtful; see the notes after them.", "structure": {"cell": {"a": 5.622, "b": 7.244, "c": 11.221}, "sites": [["Mn", "4a", 0, 0, 0], ["Mn", "8i", 0, 0, 0.256], ["Ni", "4b", 0, 0, 0.5], ["Pd", "16j", 0.25, 0.25, 0.1236]], "relaxed_in": "r²SCAN", "starting_structure": "a calculated one from the Alexandria database"}, "values": {"magnetic_order": "antiferromagnetic", "kind_of_order_is_decided_in_this_method": true, "net_moment_μB_per_formula_unit": 0.0, "site_moments_μB": {"Mn1": [4.13, -4.13], "Mn2": [4.07, -4.07], "Ni": [0.82, -0.82]}, "list_of_orders": [{"order": "the ground state's order (spins opposed in all of the Mn2–Mn2 pairs at 2.81 Å, all of the Mn1–Mn2 pairs at 2.87 Å and none of the Mn2–Mn2 pairs at 3.62 Å)", "energy_meV_per_magnetic_atom": -95}, {"order": "spins opposed in all of the Mn2–Mn2 pairs at 2.81 Å, none of the Mn1–Mn2 pairs at 2.87 Å and none of the Mn2–Mn2 pairs at 3.62 Å", "energy_meV_per_magnetic_atom": -47}, {"order": "spins opposed in all of the Mn2–Mn2 pairs at 2.81 Å, half of the Mn1–Mn2 pairs at 2.87 Å and all of the Mn2–Mn2 pairs at 3.62 Å", "energy_meV_per_magnetic_atom": -35}, {"order": "parallel spins", "energy_meV_per_magnetic_atom": 0}]}, "ground_state": {"method": "r²SCAN", "program": "dft", "energy_above_hull_meV_per_atom": 54}, "notes_on_the_results": {"notes": ["By their coarse meshes of k-points, the list's energies can be several meV off.", "Spins are parallel out to 2.74 Å, and opposed in all of the Mn2–Mn2 pairs at 2.81 Å and in all of the Mn1–Mn2 pairs at 2.87 Å.", "This is the lowest state found from 19 collinear starts. The list's distances and energies, per Mn or Ni atom, are from rougher runs with fewer k-points, on one structure close to the final one. With the two compared states relaxed and with the full k-points, this state lies 79 meV per Mn or Ni atom below parallel spins. The list leaves out further states, from −33 up."]}}